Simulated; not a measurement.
{"formula": "Rh2CuZn", "space_group": "P4/mmm", "property": "magnetic ground state among collinear orders", "method": {"name": "r²SCAN", "program": "dft", "known_error": "On metals with no moment on V to Ni or in an f shell in our tests, it told rightly whether a magnet has a net moment or is an antiferromagnet in 4 of 7, gave moments to 7 of 18 that have no magnetic order, and made weak magnets' moments several times too large. Its competing phases and elements may have used any of our builds. Put on one zero, their energies agreed within 0.13 meV per atom in nine of ten, but about one magnetic run in fifty ended in another state."}, "notes": ["The moments are spins alone, and a site's is that within a sphere whose radius is about 0.4 of its atom's shortest bond."], "caution": "Some of these results are doubtful; see the notes after them.", "structure": {"cell": {"a": 4.183, "c": 2.978}, "sites": [["Rh", "2e", 0, 0.5, 0.5], ["Cu", "1a", 0, 0, 0], ["Zn", "1c", 0.5, 0.5, 0]], "relaxed_in": "r²SCAN", "starting_structure": "a calculated one from the Open Quantum Materials Database"}, "values": {"magnetic_order": "ferromagnetic", "kind_of_order_is_decided_in_this_method": true, "net_moment_μB_per_formula_unit": 0.96, "magnetisation_T": 0.21, "site_moments_μB": {"Rh": 0.4, "Cu": 0.2}, "spin_polarisation_at_fermi_level_percent": -23, "list_of_orders": [{"order": "parallel spins", "energy_meV_per_magnetic_atom": 0}, {"order": "no moments", "energy_meV_per_magnetic_atom": 13.9}]}, "ground_state": {"method": "r²SCAN", "program": "dft", "energy_above_hull_meV_per_atom": 67}, "notes_on_the_results": {"notes": ["By their coarse meshes of k-points, the list's energies can be several meV off.", "The polarisation is averaged over about 0.1 eV, and is negative since it favours the minority spin.", "DFT often gives a metal weak moments that the real one lacks, so this one's may not be real.", "This is the lowest state found from nine collinear starts. The list's distances and energies, per Rh, are from rougher runs with fewer k-points, on the structure relaxed from parallel spins. With the two compared states relaxed and with the full k-points, the best other state lies 11.2 meV per Rh higher.", "The ground state leaves out spin–orbit coupling, which is strong on Rh, and can change or remove the moments, and with them the order and any gap."]}}